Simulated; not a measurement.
{"material": "amorphous SiO₂/largely crystalline HfO₂ with an oxide layer of 75% Ba and 25% Sr", "family": "dipole layers between amorphous silica and largely crystalline hafnia", "design": {"dopant": "Sr", "codopant": "Ba", "share": 75}, "added_cations_1e14_per_cm2": {"Ba": 5.44, "Sr": 1.81}, "method": "Learned potentials made this structure. NEP89 quenched the two films, and PET-MAD relaxed them, and then, with every mass set to 25 u, melted the middle of the stack at 5000 K, held it at 3200 K for 4.5 ps, cooled it to 1400 K in 9 ps and then to 100 K, and relaxed it. r²SCAN at 500 eV (PAW, Γ point, dipole correction) then relaxed it for up to 12 steps, towards 0.12 eV/Å. Atoms tagged 0 stayed where the potentials put them, and those tagged 2 moved as one body. The undoped stacks' and crystalline oxides' values were calculated beforehand in the DFT code, with the same PAW files. A threshold shift is the vacuum step of a blank, which is the same stack with a layer of HfO₂, less this stack's.", "check_against_measurements": "This method missed its check: for six elements, differences between mean shifts were 0.32 V off, where 0.25 was allowed and predicting no change gives 0.44. That supports a large change's direction, and not its size. The other quantities are unchecked. No measured shift was compared for Ba. Measured with Sr alone, in other stacks: the most negative of five caps of unknown dose (Kirsch et al., Applied Physics Letters, 2008), whose shifts were 0.25 to 0.6 V in size (Sivasubramani et al., VLSI Symposium 2007).", "limits": "There is no silicon channel, gate metal or fixed charge, and the layer was put at the interface by hand. The potentials have no explicit long-range electrostatics. PET-MAD's energies favour large dipoles more than r²SCAN's do, so it probably exaggerates differences between layers. The slab's free faces can set its gap. The melt's height is fixed by an assumed volume for each oxide, which the added thickness mostly repeats.", "note": "This is one small glass. Its step scatters from glass to glass by 0.6 to 1.2 V, depending on the layer, so only the mean of many is a prediction. A state's shares are as the DFT code divides it among the atoms, and another division would give other shares.", "zero_of_the_shifts": "The blank only adds HfO₂ to HfO₂, which should shift nothing, yet its vacuum step lies 0.26 ± 0.05 V from that of the stack with no layer, for an unknown cause. So the zero of these shifts is unsure by about that much, and those from the blank were mostly more negative than the measured ones.", "threshold_shift_of_all_cells_V": {"mean": -1.369, "standard_error": 0.078, "cells": 128, "mean_from_the_stack_with_no_layer": -1.104}, "r2SCAN": {"vacuum_step_hafnia_less_silica_eV": -0.59, "slab_gap_eV": 3.871, "highest_filled_state_shares": {"O": 0.94, "Si": 0.01, "Hf": 0.03, "Sr": 0.01, "Ba": 0.02}, "lowest_empty_state_shares": {"O": 0.59, "Si": 0.23, "Hf": 0.0, "Sr": 0.01, "Ba": 0.17}, "threshold_shift_V": -0.97, "largest_force_left_eV_per_angstrom": 0.114, "dopants": {"Ba": {"effective_coordination_number": 4.48, "oxygen_bond_angstrom": 2.646, "share_of_its_oxygens_on_Si": 0.67, "share_of_its_oxygens_on_Hf": 0.38}, "Sr": {"effective_coordination_number": 5.64, "oxygen_bond_angstrom": 2.557, "share_of_its_oxygens_on_Si": 0.42, "share_of_its_oxygens_on_Hf": 0.58}}, "Si_O_Si_bridges": 43, "oxygens_on_one_Si": 10, "O_O_bonds": 0}, "structure_from_the_learned_potentials": {"cell_angstrom": [10.5, 10.5, 30.0], "elements": "O O Si O O O O Si Si O O Si O O O Si O O Si Si Si O O Si O O O Si O O Si Si O O O O O Si Si O O O Si Si O O Si O O Si O O O O O O O O O Si O Si Si O O O O Si Si O O Si O Hf O Hf O Hf Hf O O Hf Hf O O O O Hf O O O O O O O Hf O Hf O Hf O Hf O O Hf O O Hf O O O Hf O Hf O O O O O Hf O O O Hf O O O O Hf Hf O Hf Hf Hf O O O Hf O O O O O Hf Sr O O O O Ba Sr O Ba Ba Ba O Ba Ba O O", "tags": "0111010001010011100100100000110011000100101011101110101000011010111101111122111211212222112221121111121221112222222211111211121212211212222112221111111111111111", "positions_angstrom": [[2.293, 9.936, 7.38], [7.856, 1.015, 10.199], [4.647, 7.583, 13.748], [2.566, 5.792, 10.693], [10.026, 10.475, 7.585], [10.313, 6.24, 9.981], [7.614, 9.796, 6.276], [3.198, 8.731, 6.785], [0.568, 2.601, 8.853], [5.389, 8.582, 12.66], [9.346, 1.275, 5.488], [4.985, 8.987, 11.139], [1.461, 1.271, 8.86], [9.196, 4.045, 5.619], [5.59, 6.541, 14.481], [6.898, 7.227, 9.4], [3.142, 9.445, 17.078], [6.15, 9.936, 8.432], [1.002, 10.329, 8.279], [8.952, 5.406, 10.602], [3.392, 6.002, 7.661], [3.493, 7.612, 7.938], [9.349, 5.228, 12.132], [0.441, 7.893, 5.985], [5.853, 1.203, 6.47], [0.282, 7.858, 7.626], [1.754, 5.787, 7.728], [6.083, 5.442, 6.927], [5.611, 7.876, 10.176], [5.637, 10.468, 10.876], [0.398, 6.431, 8.437], [9.341, 2.633, 6.408], [8.005, 8.259, 8.948], [3.461, 3.313, 11.053], [2.081, 8.043, 5.713], [0.166, 2.857, 7.311], [4.703, 9.292, 6.304], [2.942, 4.342, 9.981], [6.062, 10.117, 6.815], [10.09, 9.16, 5.404], [3.983, 8.555, 14.879], [6.029, 2.026, 8.931], [4.016, 9.981, 15.763], [9.2, 10.286, 6.18], [1.181, 10.421, 11.949], [1.44, 3.811, 9.453], [8.86, 2.441, 13.946], [9.614, 5.577, 7.841], [8.702, 2.26, 12.292], [2.13, 6.455, 12.101], [10.087, 2.156, 10.067], [6.267, 6.156, 8.37], [5.537, 0.049, 15.956], [4.55, 5.86, 6.46], [10.083, 3.636, 14.038], [10.116, 6.56, 5.473], [7.469, 5.895, 6.154], [5.995, 3.833, 6.931], [8.076, 2.392, 7.388], [6.374, 0.59, 9.587], [1.011, 9.336, 9.615], [9.087, 5.544, 6.265], [8.631, 2.4, 10.697], [3.85, 4.76, 8.631], [3.401, 9.169, 10.901], [3.135, 0.675, 15.065], [7.691, 6.397, 10.601], [1.805, 9.259, 11.095], [6.465, 2.39, 7.413], [8.352, 3.926, 10.159], [1.298, 7.826, 11.74], [10.167, 5.221, 13.523], [6.356, 4.695, 20.962], [8.176, 0.458, 20.499], [4.681, 0.591, 22.587], [8.173, 1.853, 24.166], [9.93, 9.862, 20.888], [1.195, 6.224, 20.431], [2.902, 3.77, 18.822], [6.419, 3.004, 24.595], [6.414, 3.158, 17.305], [6.431, 8.402, 18.776], [9.92, 4.439, 23.063], [9.695, 1.853, 20.386], [4.681, 5.841, 22.581], [9.926, 0.563, 24.54], [1.17, 0.597, 22.582], [4.675, 7.101, 24.163], [9.951, 7.201, 20.588], [8.354, 7.235, 18.693], [9.929, 8.254, 24.593], [8.177, 8.569, 22.779], [4.678, 8.568, 22.774], [6.381, 7.659, 17.007], [9.585, 2.685, 17.466], [4.674, 1.853, 24.166], [6.732, 1.795, 20.051], [4.583, 6.219, 20.485], [1.29, 7.568, 18.747], [6.182, 3.553, 19.21], [6.448, 7.168, 20.416], [1.171, 1.854, 24.164], [7.53, 2.943, 14.676], [1.17, 3.321, 22.773], [1.173, 7.104, 24.159], [2.931, 10.302, 20.746], [9.761, 9.089, 16.882], [10.099, 3.444, 19.199], [6.43, 0.563, 24.537], [4.673, 3.315, 22.771], [2.923, 5.811, 24.525], [9.926, 9.691, 23.066], [8.169, 5.847, 22.582], [2.922, 4.434, 23.06], [8.171, 3.32, 22.775], [1.165, 5.844, 22.579], [1.482, 2.311, 19.285], [2.925, 4.783, 20.833], [1.082, 4.857, 18.863], [9.943, 8.57, 18.756], [2.881, 7.417, 20.75], [2.924, 8.251, 24.591], [4.324, 2.418, 19.525], [4.894, 0.704, 20.431], [9.951, 4.681, 20.951], [6.424, 5.812, 24.539], [4.434, 7.506, 18.822], [6.424, 8.253, 24.596], [2.916, 8.874, 19.045], [6.429, 9.687, 23.068], [8.181, 0.596, 22.584], [0.993, 0.739, 20.455], [8.248, 6.038, 20.408], [6.422, 4.438, 23.065], [6.462, 9.922, 21.029], [9.921, 3.005, 24.593], [2.924, 0.562, 24.533], [8.175, 7.101, 24.167], [2.922, 3.003, 24.591], [8.17, 4.454, 19.072], [4.696, 4.965, 18.867], [1.176, 8.571, 22.769], [9.92, 5.813, 24.535], [2.927, 9.687, 23.066], [4.308, 6.453, 16.661], [9.395, 1.09, 14.623], [9.553, 6.237, 14.564], [4.914, 9.944, 18.969], [1.052, 10.088, 18.871], [7.945, 8.274, 15.229], [7.734, 1.145, 16.712], [1.233, 5.445, 13.033], [4.83, 2.687, 15.337], [0.872, 0.668, 16.431], [1.68, 2.238, 12.42], [8.025, 9.903, 18.802], [8.288, 4.806, 16.442], [9.16, 9.067, 10.879], [3.18, 3.9, 16.919], [3.424, 6.844, 12.963]]}, "structure_after_r2SCAN": {"cell_angstrom": [10.5, 10.5, 30.0], "elements": "O O Si O O O O Si Si O O Si O O O Si O O Si Si Si O O Si O O O Si O O Si Si O O O O O Si Si O O O Si Si O O Si O O Si O O O O O O O O O Si O Si Si O O O O Si Si O O Si O Hf O Hf O Hf Hf O O Hf Hf O O O O Hf O O O O O O O Hf O Hf O Hf O Hf O O Hf O O Hf O O O Hf O Hf O O O O O Hf O O O Hf O O O O Hf Hf O Hf Hf Hf O O O Hf O O O O O Hf Sr O O O O Ba Sr O Ba Ba Ba O Ba Ba O O", "tags": "0111010001010011100100100000110011000100101011101110101000011010111101111122111211212222112221121111121221112222222211111211121212211212222112221111111111111111", "positions_angstrom": [[2.293, 9.936, 7.38], [7.868, 1.024, 10.202], [4.704, 7.791, 13.757], [2.691, 5.767, 10.73], [10.026, 10.475, 7.585], [10.323, 6.262, 9.971], [7.614, 9.796, 6.276], [3.198, 8.731, 6.785], [0.568, 2.601, 8.853], [5.489, 8.654, 12.6], [9.346, 1.275, 5.488], [4.994, 9.019, 11.104], [1.461, 1.271, 8.86], [9.196, 4.045, 5.619], [5.578, 6.736, 14.555], [6.897, 7.222, 9.417], [3.215, 9.983, 16.932], [6.15, 9.936, 8.432], [1.002, 10.329, 8.279], [8.971, 5.414, 10.602], [3.392, 6.002, 7.661], [3.493, 7.612, 7.938], [9.437, 5.219, 12.103], [0.441, 7.893, 5.985], [5.853, 1.203, 6.47], [0.282, 7.858, 7.626], [1.754, 5.787, 7.728], [6.083, 5.442, 6.927], [5.585, 7.885, 10.142], [5.626, 10.504, 10.847], [0.398, 6.431, 8.437], [9.341, 2.633, 6.408], [8.004, 8.266, 8.987], [3.499, 3.24, 10.997], [2.081, 8.043, 5.713], [0.166, 2.857, 7.311], [4.703, 9.292, 6.304], [2.957, 4.31, 9.982], [6.062, 10.117, 6.815], [10.09, 9.16, 5.404], [4.088, 8.934, 14.77], [6.029, 2.026, 8.931], [4.041, 10.433, 15.563], [9.2, 10.286, 6.18], [1.103, 10.357, 11.954], [1.448, 3.821, 9.44], [8.88, 2.58, 13.918], [9.614, 5.577, 7.841], [8.679, 2.318, 12.285], [2.238, 6.48, 12.106], [10.079, 2.158, 10.046], [6.267, 6.156, 8.37], [5.495, 0.626, 15.759], [4.55, 5.86, 6.46], [10.187, 3.674, 13.996], [10.116, 6.56, 5.473], [7.469, 5.895, 6.154], [5.995, 3.833, 6.931], [8.076, 2.392, 7.388], [6.397, 0.599, 9.577], [1.016, 9.331, 9.602], [9.087, 5.544, 6.265], [8.64, 2.424, 10.69], [3.85, 4.76, 8.631], [3.404, 9.226, 10.91], [3.106, 1.041, 14.762], [7.69, 6.391, 10.618], [1.799, 9.248, 11.081], [6.465, 2.39, 7.413], [8.363, 3.947, 10.134], [1.342, 7.787, 11.683], [10.298, 5.259, 13.472], [6.502, 5.311, 20.858], [8.308, 1.088, 20.405], [4.82, 1.247, 22.49], [8.312, 2.509, 24.069], [10.06, 10.478, 20.784], [1.339, 6.817, 20.335], [3.022, 4.354, 18.744], [6.558, 3.66, 24.498], [6.439, 3.702, 17.212], [6.574, 9.023, 18.681], [10.058, 5.095, 22.967], [9.831, 2.468, 20.283], [4.82, 6.497, 22.485], [10.065, 1.219, 24.444], [1.309, 1.253, 22.486], [4.814, 7.757, 24.067], [10.088, 7.805, 20.495], [8.456, 7.866, 18.639], [10.068, 8.91, 24.496], [8.316, 9.225, 22.683], [4.817, 9.224, 22.678], [6.542, 8.373, 16.871], [9.663, 3.209, 17.386], [4.813, 2.509, 24.07], [6.872, 2.393, 19.889], [4.718, 6.85, 20.4], [1.439, 8.166, 18.684], [6.294, 4.16, 19.117], [6.576, 7.785, 20.339], [1.31, 2.51, 24.068], [7.598, 3.236, 14.613], [1.309, 3.977, 22.677], [1.311, 7.76, 24.063], [3.072, 10.923, 20.643], [9.988, 9.549, 16.845], [10.211, 4.045, 19.081], [6.569, 1.219, 24.441], [4.812, 3.971, 22.675], [3.062, 6.467, 24.429], [10.065, 10.347, 22.97], [8.308, 6.503, 22.486], [3.061, 5.09, 22.964], [8.31, 3.976, 22.679], [1.304, 6.5, 22.483], [1.609, 2.914, 19.201], [3.052, 5.414, 20.744], [1.215, 5.452, 18.758], [10.093, 9.154, 18.765], [3.024, 8.05, 20.65], [3.062, 8.907, 24.495], [4.454, 3.057, 19.504], [5.028, 1.318, 20.332], [10.08, 5.293, 20.838], [6.563, 6.468, 24.442], [4.597, 8.143, 18.739], [6.562, 8.909, 24.5], [3.055, 9.49, 18.953], [6.568, 10.343, 22.972], [8.32, 1.252, 22.488], [1.127, 1.356, 20.366], [8.362, 6.634, 20.308], [6.561, 5.094, 22.969], [6.599, 10.549, 20.923], [10.06, 3.661, 24.496], [3.062, 1.218, 24.437], [8.314, 7.757, 24.071], [3.061, 3.659, 24.494], [8.283, 5.059, 18.945], [4.81, 5.585, 18.775], [1.314, 9.227, 22.673], [10.059, 6.469, 24.439], [3.065, 10.343, 22.97], [4.42, 6.975, 16.67], [9.29, 1.206, 14.649], [9.733, 6.378, 14.438], [5.045, 10.596, 18.837], [1.189, 10.689, 18.789], [8.368, 8.776, 15.224], [7.652, 1.617, 16.724], [1.372, 5.435, 13.016], [4.884, 3.216, 15.185], [0.928, 1.207, 16.394], [1.936, 2.081, 12.573], [8.176, 10.524, 18.702], [8.298, 5.215, 16.267], [9.175, 9.036, 10.952], [3.296, 4.394, 16.843], [3.475, 7.011, 12.986]]}, "run_times": ["melt and quench of 2 cells with the learned potential PET-MAD, 64 runs (160 atoms): 3,698 to 8,943 s each on 4 vCPUs (AMD EPYC, Intel Xeon).", "r²SCAN relaxation, 128 runs (160 atoms): 133 to 767 s each on 16 vCPUs (AMD EPYC, Intel Xeon).", "HSE06 single point, 4 runs (160 atoms): 456 to 1,087 s each on 16 vCPUs (AMD EPYC, Intel Xeon)."]}